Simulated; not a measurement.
{"formula": "Na2DySbTe4", "space_group": "P2/m", "property": "refractive index and optical absorption", "method": {"name": "r²SCAN+rVV10 by independent particles, moved to HSE06's gap, without excitons, local fields, phonons or spin–orbit coupling", "program": "our DFT code", "known_error": "We have no test with 4f electrons held in the core, and in our tests on 54 other crystals with direct gaps over 1.2 eV, it missed the refractive index measured below the gap by 3% on average."}, "notes": ["If p, d or f levels of Sb and Te form a band edge, spin–orbit coupling mixes them, which can shrink the spread between polarisations. The 4f electrons of Dy are held in the core, so every transition from or to them is missing, and the real crystal can absorb light below these onsets.", "The onsets share the error of HSE06's gap. In our tests on six semiconductors with 4f electrons in the core, HSE06's gap was narrower than the measured one, mostly an edge of absorption, by 0.35 eV on average and by up to 0.6.", "Coordinates of k are in the reciprocal axes of the conventional cell.", "The remaining notes are on the crystal's structure and ground state.", "Dy is calculated as trivalent, with its 4f electrons held in the core, so their moment and levels are left out. Its PAW file is pslibrary's, regenerated with an added f projector that was set by agreement with VASP.", "The gap in r²SCAN+rVV10 is typically 20 to 30% too narrow, by our tests.", "The ground state's values with spin–orbit coupling are our DFT code's without it, plus the changes that VASP finds in r²SCAN, since our DFT code can't add it with our PAW files that hold 4f electrons in the core."], "caution": "Some of these results are doubtful; see the notes after them.", "structure": {"cell": {"a": 7.645, "b": 4.387, "c": 7.832, "beta": 108.74}, "sites": [["Na", "1a", 0, 0, 0], ["Na", "1e", 0.5, 0.5, 0], ["Dy", "1f", 0, 0.5, 0.5], ["Sb", "1g", 0.5, 0, 0.5], ["Te", "2m", 0.2456, 0, 0.7335], ["Te", "2n", 0.2557, 0.5, 0.2659]], "relaxed_in": "r²SCAN+rVV10", "starting_structure": "a calculated one from the Alexandria database"}, "values": {"refractive_index_at_long_wavelengths": 3.23, "electronic_permittivity": 10.4, "refractive_index_at_589_nm": 4.6, "refractive_index_at_589_nm_by_polarisation": {"nearly perpendicular to the ab plane": 3.65, "at 4° from a": 4.92, "along b": 5.09}, "birefringence_at_long_wavelengths": 0.386, "birefringence_at_589_nm": 1.433, "abbe_number": null, "onset_of_direct_absorption_at_1_per_μm_eV": 1.88, "onset_above_band_gap_eV": 0.48, "onset_of_direct_absorption_at_10_per_μm_eV": 2.17, "direct_absorption_at_589_nm_per_μm": 5.5, "efficiency_of_an_ideal_solar_cell_0.5_μm_thick_by_direct_absorption_percent": 18.8}, "ground_state": {"method": "r²SCAN+rVV10", "program": "our DFT code", "energy_above_hull_meV_per_atom": 5, "magnetic_order_without_4f_moments": "none"}, "notes_on_the_results": {"notes": ["Every transition is moved up by 0.24 eV, which makes the least direct gap 1.71 eV, as in HSE06. The band gap in HSE06 is 1.40 eV, and without phonons nothing is absorbed between the two.", "The transition across r²SCAN+rVV10's least direct gap, at the zone-boundary point k = (0.5, 0, 0), is allowed: its Kane energy 2|p|²/m is 1.72 eV, as a mean over polarisations.", "Some polarisation reaches 1 per μm at 1.74 eV, and at 2.12 eV all of them do, a spread of 0.38 eV. The first polarisation lies at 4° from a and the last at 4° from c, 78° apart.", "Up to 9 eV, the mean ε₂, smoothed by 0.1 eV, has peaks of 19 at 3.1 eV and 7.1 at 5.4 eV.", "Light of 589 nm lies above the direct gap, so the index there is the real part of a complex one, which we haven't tested and which can change fast with the wavelength. The mean index rises by 0.1162 from 656 to 486 nm, for an Abbe number of 31.1, which doesn't count, since the crystal absorbs at or near those wavelengths.", "Sunlight (AM1.5G) offers 32.9 mA/cm² above the band gap of 1.40 eV, of which a film 500 nm thick on a mirror, with no reflection at its front, absorbs 18.7 by direct transitions. With only the radiative loss of a perfect absorber with that gap, a film's efficiency would be 18.8%. With so indirect a gap a real film also absorbs with a phonon's help, as silicon does, and could be far more efficient.", "Spin–orbit coupling, which is left out, narrows the least direct gap by an estimated 0.19 eV, and may move the onsets by as much. The absorption at 589 nm could then be much stronger."]}, "run_times": {"this_property": ["Our DFT code, HSE06 single point with band energies (8 atoms, 54 k-points, bands at 10 k-points): 4.1 min on 16 vCPUs (Intel Xeon).", "Our DFT code, r²SCAN+rVV10 single point with independent-particle optics (8 atoms, 72 k-points, 36-point k-mesh for the optics, 103 bands, k·p interpolation between the k-points): 75 s on 4 vCPUs (Intel Xeon).", "Our DFT code, r²SCAN+rVV10 single point with independent-particle optics (8 atoms, 72 k-points, 1 k-point for the optics, 19 empty bands): 40 s on 4 vCPUs (Intel Xeon).", "Together these used 73 vCPU-minutes."]}}